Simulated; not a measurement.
{"formula": "PbTiO3", "space_group": "P4mm", "property": "Raman spectrum", "method": {"name": "harmonic modes at Γ, from force constants, Born charges and Raman tensors by perturbation theory in r²SCAN, with Placzek's formula for a powder's areas at 532 nm and 300 K, off resonance", "program": "The DFT code, with our own scripts for the modes, their symmetries and their areas", "known_error": "In our tests on 40 insulators, half of 110 measured Raman lines were met within 1.4%, and nine in ten within 7%; the line of largest area was the one that is measured strongest in 8 of 10 crystals (whose spectra we took from memory), and no efficiency was set against a measured one."}, "notes": ["Strongest means of largest area. Widths aren't calculated, and a narrow line may stand taller.", "The vibrations are calculated without spin–orbit coupling, which can shift them with such heavy atoms.", "Stability away from Γ wasn't calculated.", "The remaining notes are on the crystal's structure and ground state.", "The gap in r²SCAN is typically 20 to 30% too narrow, by our tests."], "caution": "Some of these results are doubtful; see the notes after them.", "structure": {"cell": {"a": 3.842, "c": 4.486}, "sites": [["Pb", "1a", 0, 0, 0], ["Ti", "1b", 0.5, 0.5, 0.4515], ["O", "1b", 0.5, 0.5, 0.8396], ["O", "2c", 0.5, 0, 0.3486]], "relaxed_in": "r²SCAN", "starting_structure": "a measured one from the Crystallography Open Database"}, "values": {"lines_allowed_by_symmetry": 8, "strongest_line_cm-1": 249, "strongest_line_percent_of_area": 22, "strongest_line_efficiency_1e-9_per_cm_per_sr": 830, "total_efficiency_1e-9_per_cm_per_sr": 3800, "lines": [{"frequency_cm-1": 99, "symmetry": "E", "area_percent_of_strongest": 34, "kinetic_energy_and_motion": "O 42%, Pb 31%, Ti 27%"}, {"frequency_cm-1": 171, "symmetry": "A1", "area_percent_of_strongest": 84, "kinetic_energy_and_motion": "O 39%, Pb 31%, Ti 29%"}, {"frequency_cm-1": 249, "symmetry": "E", "area_percent_of_strongest": 100, "kinetic_energy_and_motion": "O 55%, Ti 45%; stretches Ti–O"}, {"frequency_cm-1": 277, "symmetry": "E", "area_percent_of_strongest": 53, "kinetic_energy_and_motion": "O 89%"}, {"frequency_cm-1": 285, "symmetry": "B1", "area_percent_of_strongest": 73, "kinetic_energy_and_motion": "O 100%"}, {"frequency_cm-1": 401, "symmetry": "A1", "area_percent_of_strongest": 2, "kinetic_energy_and_motion": "O 67%, Ti 33%"}, {"frequency_cm-1": 513, "symmetry": "E", "area_percent_of_strongest": 86, "kinetic_energy_and_motion": "O 98%; stretches Ti–O"}, {"frequency_cm-1": 741, "symmetry": "A1", "area_percent_of_strongest": 27, "kinetic_energy_and_motion": "O 78%, Ti 22%; stretches Ti–O"}], "optical_modes_by_where_symmetry_allows_them": {"Raman": "B1", "Raman and infrared": "3A1 + 4E"}, "mean_electronic_permittivity": 5.94}, "measured": ["Measured: electronic permittivity 6.25.", "Measured: electronic permittivity 7 (300 K)."], "ground_state": {"method": "r²SCAN", "program": "dft", "energy_above_hull_meV_per_atom": 0, "magnetic_order": "none"}, "notes_on_the_results": {"notes": ["This crystal's measured lines, matched by symmetry and order, are as quoted by Choudhury et al. (arXiv:0803.1729).", "The line at 513 cm⁻¹ is 86% as strong as the strongest, so a small error could make them change places.", "Polar modes are given at their transverse frequencies, with only the Raman area that is scattered near those. Their longitudinal and oblique waves scatter at other frequencies, up to 860 cm⁻¹, and are left out of the lines, the total and the shares.", "The remaining notes are on the crystal's structure and ground state.", "Its cell's c ends 8% longer than in the measured structure from which it began, which is beyond the usual error."]}, "run_times": {"this_property": ["r²SCAN DFPT Γ-point phonons, permittivity and Born charges with their ground state (5 atoms, 150 k-points, 600-point k-mesh for the field's response in a reduced basis): 6.4 min on 4 vCPUs (Intel Xeon).", "r²SCAN DFPT Raman tensors and χ⁽²⁾ with their ground state (5 atoms, 4×4×4 k-mesh, 10×10×10 k-mesh for the field's response in a reduced basis): 9.1 min on 16 vCPUs (Intel Xeon).", "Together these used 2.9 vCPU-hours."]}}